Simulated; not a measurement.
{"formula": "Ni3Pt4Zn2", "space_group": "C2/m", "property": "Bader charges", "method": {"name": "r²SCAN, with Bader's analysis of the density", "program": "our DFT code", "known_error": "In our tests on over 100 crystals, our DFT code's and VASP's mean charges of an element differed by 0.01 e in the median, and by about 0.3 e at most, in perchlorates, where our DFT code's match a calculation with all the electrons."}, "notes": ["Sites are numbered by element in the order of the structure's list, and are given only where an element's atoms differ by 0.05 e or more.", "A Bader charge is not an oxidation state: in a salt it's usually smaller, and in an alloy it also counts how the atoms share the space.", "Our own script averages the atoms' charges, and gives any maximum of the density on a bond between two like atoms of a non-metal or metalloid to those atoms.", "Electrons between the atoms, as in an electride, count as an atom's unless the density has a maximum there.", "The values leave out spin–orbit coupling.", "The remaining notes are on the crystal's structure and ground state.", "r²SCAN can give a metal moments that are too large, or that the real one lacks, and can choose the wrong order."], "structure": {"cell": {"a": 8.184, "b": 3.832, "c": 7.953, "beta": 105.45}, "sites": [["Ni", "2a", 0, 0, 0], ["Ni", "4i", 0.339, 0, 0.4512], ["Pt", "4i", 0.0107, 0, 0.3355], ["Pt", "4i", 0.3379, 0, 0.1117], ["Zn", "4i", 0.3254, 0, 0.7718]], "relaxed_in": "r²SCAN", "starting_structure": "a calculated one from the Alexandria database"}, "values": {"mean_charges_e": {"Ni": 0.3, "Pt": -0.55, "Zn": 0.64}, "charges_of_unlike_sites_e": {"Ni1": 0.42, "Ni2": 0.25, "Pt1": -0.58, "Pt2": -0.52}, "mean_basin_volumes_Å3": {"Ni": 10.6, "Pt": 17.1, "Zn": 10.0}}, "ground_state": {"method": "r²SCAN", "program": "our DFT code", "energy_above_hull_meV_per_atom": 46, "magnetic_order": "ferromagnetic"}, "run_times": {"this_property": ["Our DFT code, r²SCAN single point with Bader charges (9 atoms, 768 k-points, spin-polarised): 1.7 min on 16 vCPUs (AMD EPYC)."]}}